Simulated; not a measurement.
{"formula": "Cs2NaYBr6", "space_group": "P2_1/c", "property": "Bader charges", "method": {"name": "r²SCAN+rVV10, with Bader's analysis of the density", "program": "our DFT code", "known_error": "In our tests on over 100 crystals, our DFT code's and VASP's mean charges of an element differed by 0.01 e in the median, and by about 0.3 e at most, in perchlorates, where our DFT code's match a calculation with all the electrons."}, "notes": ["A Bader charge is not an oxidation state: in a salt it's usually smaller, and in an alloy it also counts how the atoms share the space.", "Our own script averages the atoms' charges, and gives any maximum of the density on a bond between two like atoms of a non-metal or metalloid to those atoms.", "The remaining notes are on the crystal's structure and ground state.", "The gap of a halide in r²SCAN+rVV10 is typically 25 to 35% too narrow, by our tests."], "values": {"mean_charges_e": {"Cs": 0.87, "Na": 0.87, "Y": 2.09, "Br": -0.78}, "mean_basin_volumes_Å3": {"Cs": 40.5, "Na": 8.9, "Y": 14.4, "Br": 41.3}}, "structure": {"cell": {"a": 7.95, "b": 7.905, "c": 13.739, "beta": 125.35}, "sites": [["Cs", "4e", 0.2488, 0.0075, 0.7496], ["Na", "2a", 0, 0, 0], ["Y", "2d", 0.5, 0, 0.5], ["Br", "4e", 0.2268, 0.234, 0.4854], ["Br", "4e", 0.2532, 0.7402, 0.4863], ["Br", "4e", 0.2815, -0.0005, 0.2536]], "relaxed_in": "r²SCAN+rVV10", "starting_structure": "a calculated one from the Alexandria database"}, "ground_state": {"method": "r²SCAN+rVV10", "program": "our DFT code", "energy_above_hull_meV_per_atom": 0, "magnetic_order": "none"}, "run_times": {"this_property": ["Our DFT code, r²SCAN+rVV10 single point with Bader charges (20 atoms, 60 k-points): 46 s on 16 vCPUs (Intel Xeon)."]}}